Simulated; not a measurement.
{"formula": "Pb2TiVO6", "space_group": "I4mm", "property": "magnetic ordering temperature, exchange couplings and magnons", "method": {"name": "r²SCAN+U (U = 1.4 eV on Ti and 1 eV on V) fit to collinear orders' energies, with a classical Monte Carlo", "program": "The DFT code and UppASD 6.0.2", "known_error": "On oxides and fluorides with a U it was mostly too low, and came within a quarter of the measured ordering temperature for 7 of 9 in our first test but only 1 of 11 in a second, where it gave 0.1 to 2 times the measured one, and it was far too high for a ferromagnetic iodide."}, "notes": ["The couplings are from the energies of collinear orders, with the relaxed crystal held. 14 runs were made, in cells of up to 40 atoms. The k-meshes have 18 to 50 points.", "The Curie–Weiss temperature is much rougher than an ordering temperature, and can have the wrong sign where couplings compete.", "A coupling's neighbours are the number of such pairs that an atom of its first site has, on average.", "With the same couplings, quantum spins S would have mean-field and Curie–Weiss temperatures (S + 1)/S times as large as these classical ones.", "With a U the couplings and magnons may still be too strong. Classical spins order too low, which can hide that in the temperature.", "The values leave out spin–orbit coupling.", "The remaining notes are on the crystal's structure and ground state.", "r²SCAN+U can choose the wrong magnetic order, or give one to a crystal that really has none.", "A U can give moments to a compound with one d electron that really has none, as it does the metal SrVO₃, and VO₂, whose ions really pair."], "caution": "Some of these results are doubtful; see the notes after them.", "values": {"neel_temperature_K": 10, "mean_field_temperature_K": 24, "curie_weiss_temperature_K": -20, "model_keeps_the_order": true, "magnon_bandwidth_meV": 13, "fastest_magnon_speed_km_per_s": 7.3, "mean_spins_with_what_they_induce_μB": {"V": 1.0}, "chief_couplings": [{"pair": "V–V", "distance_Å": 5.39, "neighbours": 4, "spins": "opposed", "J_meV": -1.55}, {"pair": "V–V", "distance_Å": 6.01, "neighbours": 8, "spins": "half opposed", "J_meV": 0.1}, {"pair": "V–V", "distance_Å": 7.63, "neighbours": 4, "spins": "parallel", "J_meV": 0.02}]}, "structure": {"cell": {"a": 5.393, "c": 9.279}, "sites": [["Pb", "4b", 0, 0.5, 0], ["Ti", "2a", 0, 0, 0.2208], ["V", "2a", 0, 0, 0.7206], ["O", "2a", 0, 0, 0.4069], ["O", "2a", 0, 0, 0.8993], ["O", "8c", 0.2489, 0.2489, 0.6627]], "relaxed_in": "r²SCAN+U (U = 1.4 eV on Ti and 1 eV on V)", "starting_structure": "a calculated one from the Alexandria database"}, "ground_state": {"method": "r²SCAN+U", "program": "dft", "energy_above_hull_meV_per_atom": 8, "magnetic_order": "antiferromagnetic"}, "notes_on_the_results": {"notes": ["They are fitted to E = −Σ J e·e over pairs of unit vectors, so a positive J favours parallel spins. There are 4 couplings, out to 9.3 Å, which take in those of longer bonds. Of the couplings, 1 is too small to tell from none, and taken as none. The fit misses the energies by 0.04 meV per spin, where those energies span 6.6 meV per spin.", "All of one atom's couplings add up to: V +6.30 meV. In such a sum each counts as positive where it favours this order. In the model, parallel spins lie 5.8 meV per spin above this order, with the structure held.", "In the model this order is stable against every small turn, so no spiral, canting or other order lies lower.", "In one direction its order has next to no stiffness, since its layers or chains are hardly coupled or since couplings cancel, and a lone layer or chain of such spins never quite orders. So the Monte Carlo's figure is only an estimate: the temperature at which the order spreads across the finite sample that was simulated, or across one of its layers. Whether and where the real crystal orders would depend on its anisotropy and on quantum fluctuations, which are left out.", "The magnons are from linear spin-wave theory without anisotropy. The long waves' speed in the slowest direction couldn't be settled."]}, "run_times": {"this_property": ["r²SCAN+U single point, 6 runs (spin-polarised): from 13 s (20 atoms, 36 k-points) to 35 s (40 atoms, 18 k-points) on 4 vCPUs, summing to 2.4 min.", "r²SCAN+U single point, 8 runs (spin-polarised): from 8 s (20 atoms, 50 k-points) to 28 s (40 atoms, 24 k-points) on 16 vCPUs, summing to 2.5 min.", "UppASD, classical Heisenberg Monte Carlo temperature scan with the model's ground state and spin waves (2 spins and 16 couplings per cell, supercells of some thousands of spins): 20 s on 16 vCPUs (Intel Xeon).", "Together these used 55 vCPU-minutes."]}}